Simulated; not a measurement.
{"series": "MoO2Cl* → MoOCl* + O* on Mo(110)", "what_changes": "the layer that covers the face", "about": "These values are gathered from the members' own records, and the series may have further members that aren't given here. A pair of members is compared in the methods that have both. The methods disagree on it if two put it in opposite orders, each by more than any stated margin, and it's otherwise too close to tell if one is within that margin. Signs are counted likewise. A percentage is null where the mean size is within the margin. Agreement between methods doesn't show that they're right.", "quantities": [{"quantity": "the top above the reactants, in eV", "methods_and_checks": ["Plane-wave PAW DFT. rev-vdW-DF2 made the structures and vibrations, from starts that learned potentials proposed, and r²SCAN+rVV10, optB88-vdW and RPBE are single points on those structures. optB88-vdW is close kin to rev-vdW-DF2, so their agreement shows little. RPBE has no dispersion, so it binds large fragments too weakly, to the slab and to each other. A star marks what is adsorbed. Energies are electronic, with no zero-point energy unless they say so. PET-MAD ran with D3 dispersion. A covered cell keeps its whole layer, and no barrier to getting through that is counted. Against 15 barriers of small molecules on Ru, Rh, Ir and NiAl, derived from measurements (three are those of functionals that match molecular beams, one of them RPBE), the mean absolute error was 0.41 eV (46% of the mean size) in rev-vdW-DF2, 0.50 (55%) in r²SCAN+rVV10, 0.35 (39%) in optB88-vdW and 0.16 (18%) in RPBE. On average rev-vdW-DF2 put the 7 from the gas 0.56 eV (77%) too low, the 5 splittings on the surface 0.29 eV (31%) too low and the 3 recombinations 0.28 eV (22%) too high. In rev-vdW-DF2, 29 differences between them of over 0.2 eV (0.87 on average) were 58% off, and 86% had the right sign. So rev-vdW-DF2 missed our pass mark (0.2 eV and 25%, with differences under 50% off and 85% right in sign). RPBE met it. Trends between faces are barely tested. No measured case had a halogen, a precursor or a large ligand, or was on Mo or a silicide. That check is of clean faces. Among spectators only two values were checked, water's binding among O on Ru and CO's barrier to burning among O on Rh (with 0.44 of a layer, against the measured 0.5), and the mean absolute error was 0.18 eV (20% of the mean size) in rev-vdW-DF2, 0.33 (37%) in r²SCAN+rVV10, 0.18 (21%) in optB88-vdW and 0.27 (30%) in RPBE. These are too few for a pass."], "members": [{"member": "none", "rev-vdW-DF2": 0.37, "r²SCAN+rVV10": 0.41, "optB88-vdW": 0.36, "RPBE": 0.32}, {"member": "O*, 9 in the cell, or 8.0 a nm²", "note": "Its own record lists doubts. ", "rev-vdW-DF2": 0.61, "r²SCAN+rVV10": 0.56, "optB88-vdW": 0.67, "RPBE": 0.86}], "agreement": {"margin": 0.05, "all methods but RPBE": {"on_each_member's_sign": {"agree": 2, "disagree": 0}, "on_each_pair's_order": {"agree": 1, "disagree": 0}}, "all methods": {"on_each_member's_sign": {"agree": 2, "disagree": 0}, "on_each_pair's_order": {"agree": 1, "disagree": 0}}, "r²SCAN+rVV10 against rev-vdW-DF2": {"on_each_member's_sign": {"agree": 2, "disagree": 0}, "on_each_pair's_order": {"agree": 1, "disagree": 0}, "mean_difference": -0.005, "mean_absolute_difference_as_percent_of_the_mean_size": 9.2, "mean_absolute_difference_in_changes_between_members_as_percent_of_their_mean_size": 37.5}, "optB88-vdW against rev-vdW-DF2": {"on_each_member's_sign": {"agree": 2, "disagree": 0}, "on_each_pair's_order": {"agree": 1, "disagree": 0}, "mean_difference": 0.025, "mean_absolute_difference_as_percent_of_the_mean_size": 7.1, "mean_absolute_difference_in_changes_between_members_as_percent_of_their_mean_size": 29.2}, "RPBE against rev-vdW-DF2": {"on_each_member's_sign": {"agree": 2, "disagree": 0}, "on_each_pair's_order": {"agree": 1, "disagree": 0}, "mean_difference": 0.1, "mean_absolute_difference_as_percent_of_the_mean_size": 30.6, "mean_absolute_difference_in_changes_between_members_as_percent_of_their_mean_size": 125.0}}}]}